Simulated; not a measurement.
{"formula": "Sr5Si2N6", "space_group": "C2/m", "property": "band gap", "method": {"name": "HSE06, without phonons or spin–orbit coupling, but for the values that name the coupling", "program": "dft", "known_error": "In our tests on 150 semiconductors to which it gave 1 to 4 eV, HSE06 missed the measured gap by 0.3 eV on average, and was up to about 1 eV too narrow in ionic ones."}, "notes": ["HSE06's band edges were sought on its k-mesh, at points where the ground state's bands lie at or near their edges, and where its own levels pointed to a narrower gap. So a place that symmetry doesn't fix is usually taken from those bands, and is only rough.", "Coordinates of k are in the reciprocal axes of the conventional cell."], "values": {"band_gap_eV": 3.0, "gap_type": "indirect", "valence_top_at": "near k = (0.16, 1, 0.12)", "conduction_bottom_at": "Γ", "least_direct_gap_eV": 3.1, "least_direct_gap_at": "Γ", "band_gap_with_spin_orbit_eV": 3.0}, "structure": {"cell": {"a": 6.623, "b": 10.349, "c": 12.771, "beta": 100.88}, "sites": [["Sr", "4g", 0, 0.1879, 0], ["Sr", "4h", 0, 0.2352, 0.5], ["Sr", "4i", 0.0945, 0, 0.7029], ["Sr", "8j", 0.0589, 0.3274, 0.7639], ["Si", "4i", 0.3334, 0, 0.4306], ["Si", "4i", 0.3533, 0, 0.9263], ["N", "4i", 0.3671, 0, 0.0677], ["N", "4i", 0.3932, 0, 0.5767], ["N", "8j", 0.2103, 0.1394, 0.3736], ["N", "8j", 0.247, 0.1417, 0.8648]], "relaxed_in": "r²SCAN", "starting_structure": "a guess, made by putting other elements into another crystal's structure, and relaxing or resizing it with learned potentials"}, "ground_state": {"method": "r²SCAN", "program": "dft", "energy_above_hull_meV_per_atom": 21, "band_gap_eV": 2.35, "magnetic_order": "none"}, "notes_on_the_results": {"notes": ["Spin–orbit coupling doesn't change the gap in r²SCAN on this structure, and so is taken not to change HSE06's.", "The remaining notes are on the crystal's structure and ground state.", "The crystal lies 21 meV per atom above another structure of this formula, one from the Materials Project in space group C2/c."]}, "run_times": {"this_property": ["HSE06 single point with band energies (26 atoms, 30 k-points, bands at 8 k-points): 33 s on 16 vCPUs (AMD EPYC).", "r²SCAN+SOC single point with band energies (26 atoms, 32 k-points, with a search for the band edges over many further k-points): 28 s on 16 vCPUs (AMD EPYC).", "Together these used 16 vCPU-minutes.", "Of these, the runs added for a study of the band edges with spin–orbit coupling (methods run: r²SCAN+SOC) used 7.5 vCPU-minutes.", "A calculation may also rest on runs that weren't added for it."]}}